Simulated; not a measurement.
{"material": "amorphous Hf₆₈Al₃₂ oxynitride with 15% N", "family": "amorphous high-κ oxides", "design": {"base": "Hf", "second": "Al", "second_percent": 32, "third": null, "third_percent": 0, "fourth": null, "fourth_percent": 0, "nitrogen": 15}, "nominal_atomic_percent": {"Al": 11.8, "Hf": 25.08, "N": 9.47, "O": 53.65}, "method": "One cell of this glass, which learned potentials quenched from the melt and DFT then relaxed. One cell's values scatter about the glass's. Springs kept the hot anions from pairing. So fast a quench leaves more disorder than a real glass has, and the composition may really crystallise or unmix. VASP then calculated the cells in r²SCAN+rVV10 at one k-point, without spin. A cell counts as relaxed if no force is over 0.15 eV/Å. A learned potential proposes how the ions follow a strain or a field, and directions in which it slides are pinned. That can leave one cell's modulus a fifth too high. The moduli are Voigt's averages, an upper bound. Neighbours are counted within 1.32 times the cation's usual distance to its three nearest anions, and their means are over the cations. The mean bond length averages each kind of bond's median. The formation energy is from the elements' crystals and molecules, whose runs had their own cutoff and k-meshes, with no correction. The electrons' responses are plain r²SCAN's. The spectrum is of independent electrons on a finer mesh, with the empty bands raised by HSE06's shift. Tauc's line is fitted where α is 30,000 to 200,000 per cm, and no gap is given where it ends well below the cells' lowest transitions. The index is at 633 nm, from ε∞ in a finite field, with that spectrum's dispersion.", "check_against_measurements": {"summary": "Against measurements on dense films and bulk glasses of oxides and oxynitrides, this method's mean error, and its root-mean-square error in a change, were: density 1% low and 5% (45 cases); Young's modulus 18% low and 21% (29 cases); index 1% high and 3% (34 cases); dielectric constant κ 3% low and 37% (76 cases); Tauc gap 13% low and 23% (31 cases, and 1 with no value). Over amorphous materials of all sorts, they were 1% high and 2% for 50 bond lengths, and 1% high and 13% for 53 coordination numbers. No formation energy or thermal conductivity was compared.", "properties": {"density": {"bar": "met", "least_change_taken_as_resolved": "12%"}, "Young's modulus": {"bar": "missed, with an error in a change of 21% (23% among films), against a bar of 11% and 64% for predicting no change", "least_change_taken_as_resolved": "26%"}, "refractive index": {"bar": "missed, with an error in a change of 4.1% among films, against a bar of 3.5% and 19% for predicting no change", "least_change_taken_as_resolved": "7%"}, "dielectric constant κ": {"bar": "missed, with an error in a change of 37% (45% among films), against a bar of 15% and 90% for predicting no change", "least_change_taken_as_resolved": "57%"}, "Tauc gap": {"bar": "missed, with an error in a change of 23%, against a bar of 9% and 39% for predicting no change", "least_change_taken_as_resolved": "26%"}, "mean bond length": {"bar": "missed, with an error in a change of 2.7% among films, against a bar of 2% and 22% for predicting no change", "least_change_taken_as_resolved": "4%"}, "mean coordination number": {"bar": "missed, with an error in a change of 13% (15% among films), against a bar of 10% and 69% for predicting no change", "least_change_taken_as_resolved": "17%"}}}, "atoms_in_the_cell": {"Al": 12, "Hf": 26, "N": 10, "O": 55}, "density_g_per_cm3": 8.022, "youngs_modulus_gpa": 176.634, "mean_coordination": 5.579, "mean_bond_length_angstrom": 2.045, "formation_energy_ev_per_atom": -3.243, "bulk_modulus_gpa": 142.134, "shear_modulus_gpa": 68.31, "failures": [], "structure_from_the_learned_potential": {"cubic_cell_side_angstrom": 10.761, "positions_angstrom": {"Al": [[0.198, 7.751, 2.053], [8.126, 3.376, 5.55], [6.829, 2.537, 7.972], [5.559, 9.14, 0.423], [0.048, 10.381, 0.409], [4.4, 7.307, 5.801], [7.714, 0.624, 0.433], [2.332, 3.288, 2.865], [1.26, 5.033, 0.158], [5.146, 7.345, 8.922], [1.661, 1.436, 7.698], [5.059, 8.754, 3.109]], "Hf": [[4.987, 2.711, 1.346], [4.031, 4.242, 8.876], [5.193, 3.905, 4.994], [7.693, 3.606, 2.568], [4.168, 1.008, 9.176], [9.687, 6.057, 4.692], [2.881, 7.806, 0.388], [7.192, 5.936, 7.158], [9.091, 8.359, 9.092], [8.836, 5.536, 0.02], [10.531, 1.593, 4.88], [2.82, 0.083, 1.785], [3.157, 9.367, 7.712], [5.418, 5.837, 1.556], [3.942, 0.317, 5.156], [8.249, 8.279, 2.025], [9.121, 0.72, 8.217], [2.561, 6.4, 3.707], [7.135, 0.668, 3.43], [1.534, 6.754, 8.042], [2.025, 4.268, 5.913], [9.02, 9.021, 5.447], [6.503, 9.862, 7.873], [10.464, 2.333, 1.794], [9.901, 3.881, 8.188], [1.364, 9.231, 5.159]], "N": [[6.833, 1.818, 1.604], [9.126, 1.899, 3.332], [4.117, 9.176, 1.548], [5.554, 4.192, 2.864], [8.555, 9.614, 7.322], [9.501, 6.892, 2.847], [10.51, 10.418, 5.157], [3.138, 7.738, 9.079], [5.442, 10.375, 3.941], [8.541, 7.533, 0.119]], "O": [[7.09, 0.974, 7.25], [3.486, 2.052, 2.486], [9.232, 2.217, 6.321], [0.83, 4.924, 7.375], [2.17, 0.173, 6.446], [0.972, 2.421, 3.474], [10.601, 7.764, 5.384], [7.074, 7.764, 8.47], [8.369, 2.6, 8.828], [8.291, 4.576, 4.213], [10.532, 7.099, 8.771], [10.568, 4.552, 10.008], [2.887, 2.49, 8.579], [10.099, 9.252, 1.623], [3.786, 4.26, 6.833], [9.375, 3.986, 1.455], [3.134, 4.373, 4.054], [6.855, 2.479, 4.479], [5.609, 5.921, 5.76], [1.41, 8.556, 7.155], [5.252, 7.383, 10.718], [1.013, 6.713, 0.815], [2.461, 10.576, 3.755], [6.701, 3.765, 6.673], [2.735, 6.482, 5.889], [0.067, 1.873, 8.407], [7.583, 0.032, 9.526], [9.428, 0.959, 0.608], [1.227, 2.493, 6.174], [5.039, 8.2, 7.281], [6.996, 9.916, 1.189], [2.407, 5.272, 9.588], [4.304, 7.398, 4.003], [6.306, 7.588, 2.399], [1.097, 0.952, 1.096], [4.206, 2.243, 5.249], [9.016, 4.786, 6.52], [4.602, 4.314, 0.219], [8.109, 9.647, 3.741], [5.442, 5.658, 8.484], [2.417, 0.083, 8.915], [1.494, 3.88, 1.442], [1.464, 8.016, 3.303], [0.822, 5.297, 4.454], [10.169, 10.036, 9.507], [4.685, 0.1, 7.276], [4.176, 1.038, 0.38], [5.451, 2.638, 9.027], [7.169, 4.993, 0.968], [3.395, 6.292, 1.808], [8.301, 5.221, 8.879], [8.128, 7.13, 5.78], [3.463, 8.998, 5.655], [5.182, 9.78, 9.532], [1.675, 9.387, 0.62]]}}, "structure_relaxed_by_dft": {"cubic_cell_side_angstrom": 10.74, "positions_angstrom": {"Al": [[0.19, 7.745, 2.039], [8.111, 3.365, 5.535], [6.818, 2.537, 7.97], [5.537, 9.129, 0.421], [0.05, 10.367, 0.405], [4.379, 7.295, 5.794], [7.698, 0.63, 0.42], [2.343, 3.275, 2.858], [1.257, 5.013, 0.153], [5.137, 7.334, 8.905], [1.667, 1.434, 7.694], [5.04, 8.736, 3.114]], "Hf": [[4.978, 2.709, 1.329], [4.028, 4.247, 8.866], [5.194, 3.911, 4.981], [7.688, 3.612, 2.554], [4.17, 1.008, 9.154], [9.671, 6.037, 4.692], [2.872, 7.775, 0.389], [7.178, 5.918, 7.151], [9.076, 8.331, 9.07], [8.829, 5.509, 0.006], [10.521, 1.586, 4.867], [2.821, 0.081, 1.778], [3.148, 9.347, 7.708], [5.409, 5.833, 1.556], [3.918, 0.334, 5.158], [8.227, 8.262, 2.015], [9.11, 0.712, 8.194], [2.545, 6.38, 3.693], [7.118, 0.675, 3.409], [1.536, 6.73, 7.997], [2.038, 4.235, 5.893], [8.997, 8.996, 5.431], [6.489, 9.849, 7.859], [10.459, 2.338, 1.786], [9.905, 3.857, 8.154], [1.364, 9.196, 5.149]], "N": [[6.823, 1.82, 1.594], [9.109, 1.91, 3.333], [4.095, 9.143, 1.552], [5.538, 4.179, 2.849], [8.54, 9.597, 7.302], [9.474, 6.886, 2.853], [10.488, 10.381, 5.122], [3.14, 7.703, 9.052], [5.425, 10.36, 3.941], [8.509, 7.502, 0.109]], "O": [[7.078, 0.976, 7.235], [3.498, 2.039, 2.496], [9.224, 2.212, 6.31], [0.836, 4.901, 7.351], [2.161, 0.179, 6.433], [0.981, 2.419, 3.471], [10.586, 7.735, 5.391], [7.055, 7.757, 8.453], [8.359, 2.59, 8.816], [8.236, 4.583, 4.213], [10.51, 7.057, 8.756], [10.56, 4.508, 9.98], [2.893, 2.5, 8.554], [10.065, 9.244, 1.613], [3.782, 4.295, 6.833], [9.379, 3.995, 1.457], [3.139, 4.37, 4.04], [6.831, 2.471, 4.47], [5.596, 5.912, 5.735], [1.396, 8.549, 7.161], [5.235, 7.375, 10.699], [0.998, 6.686, 0.814], [2.455, 10.554, 3.747], [6.696, 3.755, 6.666], [2.705, 6.484, 5.886], [0.076, 1.862, 8.399], [7.554, 0.023, 9.503], [9.41, 0.966, 0.602], [1.214, 2.483, 6.179], [5.02, 8.187, 7.266], [6.972, 9.905, 1.184], [2.399, 5.266, 9.566], [4.284, 7.377, 3.998], [6.291, 7.573, 2.408], [1.103, 0.948, 1.087], [4.16, 2.271, 5.265], [9.012, 4.766, 6.494], [4.593, 4.325, 0.214], [8.086, 9.638, 3.727], [5.447, 5.651, 8.467], [2.411, 0.101, 8.902], [1.509, 3.858, 1.432], [1.452, 7.996, 3.289], [0.82, 5.271, 4.447], [10.145, 10.009, 9.487], [4.675, 0.112, 7.266], [4.178, 1.022, 0.386], [5.444, 2.638, 9.033], [7.16, 4.981, 0.968], [3.38, 6.268, 1.803], [8.293, 5.207, 8.846], [8.115, 7.113, 5.776], [3.459, 8.992, 5.65], [5.15, 9.76, 9.511], [1.664, 9.354, 0.622]]}}, "run_times": ["melt and quench on the learned potential PET-MAD-S 1.6 (with VASP's single points, to correct its pressure), 6 runs (98 to 103 atoms): 7,847 to 13,121 s each on 4 vCPUs (AMD EPYC).", "r²SCAN+rVV10 relaxation in VASP, 6 runs (98 to 103 atoms): 243 to 602 s each on 16 vCPUs (AMD EPYC, Intel Xeon).", "r²SCAN response to a field in VASP, 4 runs (98 to 103 atoms): 795 to 2,200 s each on 16 vCPUs (AMD EPYC, Intel Xeon).", "r²SCAN+rVV10 force constants in VASP, 4 runs (98 to 103 atoms): 491 to 760 s each on 16 vCPUs (AMD EPYC, Intel Xeon).", "r²SCAN+rVV10 elastic constants in VASP, 6 runs (98 to 103 atoms): 1,029 to 1,811 s each on 16 vCPUs (AMD EPYC).", "HSE06 levels in VASP, 4 runs (98 to 103 atoms): 199 to 276 s each on 16 vCPUs (AMD EPYC).", "r²SCAN optical spectrum in VASP, 4 runs (98 to 103 atoms): 544 to 1,051 s each on 16 vCPUs (AMD EPYC, Intel Xeon)."]}